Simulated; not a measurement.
{"formula": "Rb2Ac2HfS6", "space_group": "C2/m", "property": "band gap", "method": {"name": "HSE06, without phonons or spin–orbit coupling, but for the values that name the coupling", "program": "dft", "known_error": "In our tests on 150 semiconductors to which it gave 1 to 4 eV, HSE06 missed the measured gap by 0.3 eV on average, and was up to about 1 eV too narrow in ionic ones."}, "notes": ["The change that spin–orbit coupling makes to the gap is from HSE06 made self-consistent with it.", "In our tests on 16 gaps under 4 eV, HSE06 with the coupling was 0.2 eV narrower than measured on average, and it can be 1 eV narrower in an ionic crystal.", "Coordinates of k are in the reciprocal axes of the conventional cell."], "structure": {"cell": {"a": 7.345, "b": 12.432, "c": 8.07, "beta": 107.66}, "sites": [["Rb", "4g", 0, 0.1717, 0], ["Ac", "4h", 0, 0.3349, 0.5], ["Hf", "2c", 0, 0, 0.5], ["S", "4i", 0.2226, 0, 0.3077], ["S", "8j", 0.212, 0.1483, 0.6921]], "relaxed_in": "r²SCAN+rVV10", "starting_structure": "a calculated one from the Alexandria database"}, "values": {"band_gap_eV": 3.42, "gap_type": "direct", "valence_top_at": "zone-boundary point k = (0, 1, 0)", "conduction_bottom_at": "zone-boundary point k = (0, 1, 0)", "least_direct_gap_eV": 3.42, "band_gap_with_spin_orbit_eV": 3.36, "gap_type_with_spin_orbit": "indirect", "least_direct_gap_with_spin_orbit_eV": 3.41}, "ground_state": {"method": "r²SCAN+rVV10", "program": "dft", "energy_above_hull_meV_per_atom": 73, "band_gap_eV": 2.79, "band_gap_with_spin_orbit_eV": 2.76, "magnetic_order": "none"}, "run_times": {"this_property": ["HSE06 single point with band energies, 2 runs (11 atoms): 22 s (18 k-points, bands at 1 k-point) and 46 s (24 k-points, bands at 3 k-points) on 16 vCPUs (Intel Xeon).", "HSE06+SOC single point with band energies (11 atoms, 18 k-points, bands at 1 k-point): 8.6 min on 32 vCPUs (Intel Xeon).", "Together these used 4.9 vCPU-hours."]}}